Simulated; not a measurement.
{"formula": "KSb", "space_group": "P2_1/c", "property": "relaxed structure and ground state", "method": {"name": "vdW-DF-cx", "program": "VASP 6.6.1", "in_general": "The crystal is relaxed with density functional theory in VASP, a plane-wave PAW code, using vdW-DF-cx, a nonlocal van der Waals functional, with spin. DFT starts from a learned potential's guess (PET-MAD or PET-OMat) where that lies near the starting structure, and from the starting structure too where the guess goes far. A few collinear magnetic orders are tried wherever a moment survives, and the relaxation keeps the starting symmetry unless such an order lowers it. All this is at 0 K, for perfectly ordered crystals, without zero-point energy, spin–orbit coupling or a Hubbard U. VASP gives the energies, forces and stresses, and our own optimiser moves the atoms and the cell, with the stress corrected for the finite cutoff."}, "structure": {"cell": {"a": 7.133, "b": 6.968, "c": 13.339, "beta": 114.74}, "sites": [["K", "4e", 0.2211, 0.0983, 0.3308], ["K", "4e", 0.2414, 0.668, 0.5342], ["Sb", "4e", 0.3173, 0.168, 0.6214], ["Sb", "4e", 0.3205, 0.5984, 0.2875]], "relaxed_in": "vdW-DF-cx", "starting_structure": "a measured one from the Crystallography Open Database", "before_relaxation": {"space_group": "P2_1/c", "cell": {"a": 7.156, "b": 6.917, "c": 13.355, "beta": 115.17}, "sites": [["K", "4e", 0.2189, 0.101, 0.3318], ["K", "4e", 0.2395, 0.6668, 0.5317], ["Sb", "4e", 0.3191, 0.1662, 0.6231], ["Sb", "4e", 0.3222, 0.6009, 0.2865]]}}, "values": {"volume_Å3_per_atom": 37.63, "density_g_per_cm3": 3.55, "formation_energy_eV_per_atom": -0.448, "band_gap_eV": 0.73, "least_direct_gap_eV": 0.75, "magnetic_order": "none"}, "measured": ["Measured at an unlisted temperature: a = 7.156 Å, b = 6.917 Å, c = 13.355 Å and β = 115.17° (Zeitschrift für Kristallographie 155, 307, 1981; COD 8103558). The relaxed volume is 0.6% larger. In the measured cell, the relaxed fractional coordinates put every atom within 0.04 Å of its measured place."], "notes_on_the_results": {"notes": ["Relaxed KSb: space group P2_1/c, 16 atoms in the primitive cell, 37.63 Å³ per atom, 3.55 g/cm³", "Neighbours: K1 has 6 Sb at 3.51 to 3.67 Å and 2 K at 3.85 and 4.00 Å [1 more Sb at 4.18 Å]. K2 has 6 Sb at 3.56 to 3.82 Å and 3 K (1 at 3.85, 1 at 3.94 and 1 at 4.00 Å) [1 more Sb at 4.35 Å]. Sb1 has 2 Sb at 2.86 and 2.88 Å (109° apart) and 6 K at 3.54 to 3.82 Å [1 more K at 4.35 Å]. Sb2 has 2 Sb at 2.86 and 2.88 Å (114° apart) and 6 K at 3.51 to 3.65 Å [1 more K at 4.18 Å].", "Formation energy: −0.448 eV per atom, from bcc K (space group Im-3m) and rhombohedral Sb (space group R-3m).", "Magnetism: no moments survive from a start with parallel spins.", "Band gap (vdW-DF-cx): 0.73 eV, indirect, from a point near k = (0.13, 0, 0.25) to a point near k = (0.25, 0, −0.06). At their nearest, the two edges' k-points lie 0.15 Å⁻¹ apart. The least direct gap is 0.75 eV, at a point near k = (0.23, 0, −0.02). Here k is in the reciprocal axes of the conventional cell."]}, "run_times": {"this_calculation": ["VASP, vdW-DF-cx single point (16 atoms, 12 k-points, spin-polarised, light settings): 79 s on 32 vCPUs (Intel Xeon).", "The learned potential PET-OMat, finite-difference Hessian to precondition DFT's relaxation, 2 runs (16 atoms): 12 to 13 s each on 4 vCPUs (AMD EPYC).", "VASP, vdW-DF-cx relaxation, 2 runs (16 atoms): 5.9 min (36 k-points, 3 steps) and 15 min (18 k-points, 7 steps) on 32 vCPUs.", "VASP, vdW-DF-cx single point with band energies (16 atoms, 36 k-points, bands at 145 k-points): 13 min on 32 vCPUs (Intel Xeon).", "Together these used 18 vCPU-hours."]}}